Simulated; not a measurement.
{"formula": "CaZrS3", "space_group": "Pnma", "property": "elastic stiffness", "method": {"name": "r²SCAN, from the stresses under strains of about 1% with the atoms relaxed, at 0 K", "program": "dft", "known_error": "In our tests of r²SCAN on semiconductors and insulators without moments, the bulk modulus was typically 6% from the measured one (167 crystals), and the shear modulus 4%, mostly too high (57)."}, "notes": ["The constants are the independent ones, in Voigt's notation, with x along a and y in the plane of a and b.", "The first three moduli are a polycrystal's, as Hill's means of Reuss's and Voigt's bounds, and they give the sound speeds and the Debye temperature. The hydrostatic bulk modulus is a single crystal's, in the limit of zero pressure. The minimum conductivity is Cahill's estimate of what vibrations alone would carry in the same solid fully disordered, at high temperature, and isn't the crystal's.", "An elastically stable crystal can still have unstable vibrations.", "The remaining notes are on the crystal's structure and ground state.", "A crystal with this formula and space group has been made, but this one began from another, predicted structure, and needn't have the same arrangement of atoms.", "The gap in r²SCAN is typically 20 to 30% too narrow, by our tests."], "structure": {"cell": {"a": 7.172, "b": 3.853, "c": 15.087}, "sites": [["Ca", "4c", 0.1246, 0.25, 0.2066], ["Zr", "4c", 0.2582, 0.25, 0.9553], ["S", "4c", 0.0147, 0.25, 0.4074], ["S", "4c", 0.1686, 0.25, 0.7924], ["S", "4c", 0.3747, 0.25, 0.556]], "relaxed_in": "r²SCAN", "starting_structure": "a calculated one from the Alexandria database"}, "values": {"bulk_modulus_GPa": 73.1, "shear_modulus_GPa": 33.6, "young_modulus_GPa": 87.4, "poisson_ratio": 0.3, "elastically_stable": true, "elastic_constants_GPa": {"C11": 102, "C12": 51.0, "C13": 60.1, "C22": 139, "C23": 52.4, "C33": 94.5, "C44": 32.6, "C55": 35.5, "C66": 51.3}, "density_g_per_cm3": 3.62, "hydrostatic_bulk_modulus_GPa": 72.6, "bulk_modulus_bounds_GPa": [72.6, 73.7], "shear_modulus_bounds_GPa": [31.8, 35.4], "universal_anisotropy_index": 0.58, "bulk_over_shear_modulus": 2.18, "young_moduli_along_x_y_z_GPa": [61.2, 105, 54.8], "linear_compressibilities_along_x_y_z_per_TPa": [4.78, 3.27, 5.73], "longitudinal_sound_speed_km_per_s": 5.71, "transverse_sound_speed_km_per_s": 3.05, "mean_sound_speed_km_per_s": 3.4, "debye_temperature_K": 368, "minimum_lattice_thermal_conductivity_W_per_m_K": 0.87}, "ground_state": {"method": "r²SCAN", "program": "dft", "energy_above_hull_meV_per_atom": 41, "magnetic_order": "none"}, "notes_on_the_results": {"notes": ["The remaining notes are on the crystal's structure and ground state.", "Another structure of this formula, one from the Materials Project in space group Pnma too but with its atoms arranged differently, lies 13 meV per atom below the crystal."]}, "run_times": {"this_property": ["r²SCAN relaxation in a fixed cell for the elastic constants, 7 runs (20 atoms, 40 k-points): from 17 s (4 steps) to 37 s (5 steps) on 16 vCPUs (Intel Xeon), summing to 3.1 min."]}}